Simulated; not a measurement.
{"formula": "SrAg2Br4", "space_group": "C2/m", "property": "orbital make-up of the electronic states", "method": {"name": "r²SCAN+rVV10, with Löwdin's projections of the states", "program": "our DFT code", "known_error": "In our tests on 61 crystals, our DFT code and VASP agreed within 0.05 eV on a centre and 1 point on a share nine times in ten, but another choice of orbitals often changes a share by 10 to 60% of itself, and typically moves a centre by 0.1 eV, or by 0.3 for an early metal's d and 0.7 for a metal's p."}, "notes": ["Our DFT code projects the states on free atoms' orbitals, made orthogonal by Löwdin's method, and our own script averages over energy, so counts and shares are approximate.", "A shell's centre is the mean energy of the middle 80% of its filled states, over all its element's atoms, and its marks are the means around their 10% and 90% points. Its count includes its share of the bonds, so a formally empty shell has one too.", "Energies are from the valence-band top, and states are counted down to −12 eV, or −17 for Br 4p. A shell may have gaps between its marks, so its centre is a mean and needn't be a level. Weight in a distant band can pull a mark far out, and the centre too.", "The shares of the highest filled and the lowest empty state are means over any states that are degenerate with them. Those within 0.3 eV can differ, since a flatter band nearby can outweigh that state.", "The empty d shell of Sr is projected on for the shares, and not for the counts.", "The d shell of Sr is wide enough to take in part of the neighbours' states, so its weight in the filled states can be too high.", "These states are calculated without spin–orbit coupling, which would split Br 4p.", "The remaining notes are on the crystal's structure and ground state.", "r²SCAN+rVV10 puts Cu's and Ag's filled d levels too high, so such a compound's gap is typically 1 to 2 eV too narrow, and can close."], "caution": "Some of these results are doubtful; see the notes after them.", "values": {"filled_shells": {"Ag 4d": {"electrons_per_atom": 9.9, "centre_eV": -2.06, "lower_mark_eV": -3.3, "upper_mark_eV": -0.5}, "Br 4p": {"electrons_per_atom": 5.7, "centre_eV": -1.96, "lower_mark_eV": -3.5, "upper_mark_eV": -0.4}}, "shares_within_0.3_eV_of_the_valence_band_top_percent": {"Br 4p": 55, "Ag 4d": 43, "Sr 4d": 1, "the rest": 2}, "shares_within_0.3_eV_of_the_conduction_band_bottom_percent": {"Br 4p": 12, "Ag 4d": 3, "Sr 4d": 2, "the rest": 84}, "shares_of_the_highest_filled_state_percent": {"Br 4p": 55, "Ag 4d": 42, "Sr 4d": 1, "the rest": 2}, "shares_of_the_lowest_empty_state_percent": {"Br 4p": 8, "Ag 4d": 3, "Sr 4d": 2, "the rest": 88}}, "structure": {"cell": {"a": 12.28, "b": 4.588, "c": 7.849, "beta": 102.06}, "sites": [["Ag", "4i", 0.3781, 0, 0.4485], ["Sr", "2a", 0, 0, 0], ["Br", "4i", 0.1268, 0, 0.3795], ["Br", "4i", 0.3685, 0, 0.1096]], "relaxed_in": "r²SCAN+rVV10", "starting_structure": "a calculated one from the Alexandria database"}, "ground_state": {"method": "r²SCAN+rVV10", "program": "our DFT code", "energy_above_hull_meV_per_atom": 64, "magnetic_order": "none"}, "notes_on_the_results": {"notes": ["The rest of the states lies in shells that aren't named, such as most elements' outer s, or in no orbital, as between the atoms. At the conduction-band bottom it is so large that the named shells are a poor description. Most metals' empty p shells aren't projected on, so their neighbours' counts and shares take in part of that weight.", "The remaining notes are on the crystal's structure and ground state.", "The crystal's relaxation moved far from the starting structure.", "Another structure of this formula, one from Alexandria in space group C2/m too but with its atoms arranged differently, lies 5 meV per atom below the crystal."]}, "run_times": {"this_property": ["Our DFT code, r²SCAN+rVV10 single point with density of states, 2 runs (7 atoms, 144 k-points, 1,352-point k-mesh for the density of states): 36 to 39 s each on 16 vCPUs (Intel Xeon).", "Of these, the runs added for the analysis of the shells (methods run: r²SCAN+rVV10) used 9.6 vCPU-minutes.", "Of these, the runs added for the analysis of the band edges (methods run: r²SCAN+rVV10) used 10 vCPU-minutes.", "A calculation may also rest on runs that weren't added for it."]}}